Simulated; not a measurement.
{"formula": "AlTi4S8", "space_group": "F-43m", "property": "electric field gradients and quadrupole couplings", "method": {"name": "r²SCAN", "program": "dft", "known_error": "In our tests on 74 crystals, none a known magnet or with a U, 83 quadrupole couplings lay typically 10% from the measured ones, but small ones can be far off, and in four salts with nearly degenerate d orbitals Fe's Mössbauer splittings were mostly 1.6 to 3 times too large."}, "notes": ["The gradients are for atoms at rest. Vzz is the tensor's principal value of largest size. A coupling is the size of eQVzz/h, for the isotope's tabulated quadrupole moment Q (Stone, IAEA, INDC(NDS)-0833, 2021). A site's number counts its element's sites in the structure's order.", "The gradients are those of the magnetic state, whose order, uneven filling of the orbitals or slight distortion can give a site a gradient or an asymmetry that the structure's symmetry forbids. Where it makes a site's atoms differ, the largest is given. An NQR line leaves out the hyperfine field of that order, which would split it.", "The remaining notes are on the crystal's structure and ground state.", "Without a U, r²SCAN can turn an insulating sulfide or selenide with moments into a metal, as r²SCAN did GaV₄S₈ in our tests, though most such metals had no gap in HSE06 either.", "r²SCAN can give a metal moments that are too large, or that the real one lacks, and can choose the wrong order."], "caution": "Some of these results are doubtful; see the notes after them.", "structure": {"cell": {"a": 9.996}, "sites": [["Al", "4a", 0, 0, 0], ["Ti", "16e", 0.3875, 0.3875, 0.3875], ["S", "16e", 0.1312, 0.1312, 0.1312], ["S", "16e", 0.6242, 0.6242, 0.6242]], "relaxed_in": "r²SCAN", "starting_structure": "a calculated one, made by putting other elements into a structure from the Materials Project or the Crystallography Open Database and relaxing it with the learned potential PET-OMat"}, "values": {"sites": {"Al": {"Vzz_1e21_V_per_m2": -0.02}, "Ti": {"Vzz_1e21_V_per_m2": 1.9, "asymmetry": 0.02, "Vzz_axis": "along ⟨111⟩", "isotope": "49Ti", "quadrupole_coupling_size_MHz": 11.3, "highest_NQR_line_MHz": 2.43}, "S1": {"Vzz_1e21_V_per_m2": 5.14, "asymmetry": 0.01, "isotope": "33S", "quadrupole_coupling_size_MHz": 8.63, "highest_NQR_line_MHz": 4.32}, "S2": {"Vzz_1e21_V_per_m2": -0.36, "asymmetry": 0.03, "isotope": "33S", "quadrupole_coupling_size_MHz": 0.605, "highest_NQR_line_MHz": 0.303}}}, "ground_state": {"method": "r²SCAN", "program": "dft", "energy_above_hull_meV_per_atom": 0, "magnetic_order": "antiferromagnetic"}, "notes_on_the_results": {"notes": ["Among the atoms of Ti, Vzz lies along 4 different directions.", "At Al, S1 and S2, a coarser mesh of k-points may change the gradient by up to a quarter, or by 0.04 × 10²¹ V/m² where it is small.", "At Al the asymmetry comes out as 0.00, and 27Al's coupling and highest NQR line as 0.081 and 0.024 MHz. Only Vzz is given as a value, and it shows only that the gradient is near zero, since in a metal so small a one may be mostly the k-mesh's noise."]}, "run_times": {"this_property": ["r²SCAN single point with electric field gradients, 2 runs (26 atoms, spin-polarised): 42 s (108 k-points) and 89 s (216 k-points) on 16 vCPUs (AMD EPYC)."]}}